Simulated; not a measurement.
{"series": "The resistance that guests add to the Σ5 (001) twist boundary of W (bcc)", "what_changes": "the guest", "about": "These values are gathered from the members' own records, and the series may have further members that aren't given here. A pair of members is compared in the methods that have both. The methods disagree on it if two put it in opposite orders, each by more than any stated margin, and it's otherwise too close to tell if one is within that margin. Signs are counted likewise. A percentage is null where the mean size is within the margin. Agreement between methods doesn't show that they're right.", "quantities": [{"quantity": "the added specific resistance at 1.0 guests per nm², in fΩ m²", "methods_and_checks": ["Landauer transmission from plane-wave DFT, in r²SCAN, PBEsol, LAK (the meta-GGA of Lebeda, Aschebrock and Kümmel) and PBEsol+SOC (with spin–orbit coupling), across one flat, ordered boundary that r²SCAN relaxed from potentials' proposals. The resistance leaves out the perfect crystals' ballistic one. We found no usable measurement of what a known amount of an impurity adds to a boundary's resistance. On elemental metals' clean boundaries this method missed its lab check, as in earlier studies, since real polycrystals resisted up to several times as much. The guests are an ordered array, relaxed from the lowest site that a dilute search found."], "members": [{"member": "B", "note": "The clean boundary has 2.02 fΩ m² in r²SCAN. In r²SCAN and PBEsol and LAK and PBEsol+SOC this cell or the clean one lacks the second, refined self-consistent run, so their difference is less sure. In the transmission's longer slab r²SCAN leaves a force of 0.12 eV/Å on a relaxed atom.", "r²SCAN": -0.24, "PBEsol": -0.27, "LAK": -0.25, "PBEsol+SOC": -0.3}, {"member": "C", "note": "The clean boundary has 2.02 fΩ m² in r²SCAN. In r²SCAN and PBEsol and LAK and PBEsol+SOC this cell or the clean one lacks the second, refined self-consistent run, so their difference is less sure. In the transmission's longer slab r²SCAN leaves a force of 0.12 eV/Å on a relaxed atom.", "r²SCAN": -0.26, "PBEsol": -0.29, "LAK": -0.3, "PBEsol+SOC": -0.32}, {"member": "Si", "note": "The clean boundary has 2.02 fΩ m² in r²SCAN. In r²SCAN and PBEsol and LAK and PBEsol+SOC this cell or the clean one lacks the second, refined self-consistent run, so their difference is less sure. In the transmission's longer slab r²SCAN leaves a force of 0.12 eV/Å on a relaxed atom.", "r²SCAN": -0.21, "PBEsol": -0.21, "LAK": -0.24, "PBEsol+SOC": -0.23}], "agreement": {"margin": 0.061, "all methods": {"on_each_member's_sign": {"agree": 3, "disagree": 0}, "on_each_pair's_order": {"agree": 0, "disagree": 0, "too_close_to_tell": 3}}, "PBEsol against r²SCAN": {"on_each_member's_sign": {"agree": 3, "disagree": 0}, "on_each_pair's_order": {"agree": 0, "disagree": 0, "too_close_to_tell": 3}, "mean_difference": -0.02, "mean_absolute_difference_as_percent_of_the_mean_size": 8.5, "mean_absolute_difference_in_changes_between_members_as_percent_of_their_mean_size": null}, "LAK against r²SCAN": {"on_each_member's_sign": {"agree": 3, "disagree": 0}, "on_each_pair's_order": {"agree": 0, "disagree": 0, "too_close_to_tell": 3}, "mean_difference": -0.0267, "mean_absolute_difference_as_percent_of_the_mean_size": 11.3, "mean_absolute_difference_in_changes_between_members_as_percent_of_their_mean_size": null}, "PBEsol+SOC against r²SCAN": {"on_each_member's_sign": {"agree": 3, "disagree": 0}, "on_each_pair's_order": {"agree": 0, "disagree": 0, "too_close_to_tell": 3}, "mean_difference": -0.0467, "mean_absolute_difference_as_percent_of_the_mean_size": 19.7, "mean_absolute_difference_in_changes_between_members_as_percent_of_their_mean_size": null}}}, {"quantity": "the added specific resistance at 1.99 guests per nm², in fΩ m²", "methods_and_checks": ["Landauer transmission from plane-wave DFT, in r²SCAN, PBEsol, LAK (the meta-GGA of Lebeda, Aschebrock and Kümmel) and PBEsol+SOC (with spin–orbit coupling), across one flat, ordered boundary that r²SCAN relaxed from potentials' proposals. The resistance leaves out the perfect crystals' ballistic one. We found no usable measurement of what a known amount of an impurity adds to a boundary's resistance. On elemental metals' clean boundaries this method missed its lab check, as in earlier studies, since real polycrystals resisted up to several times as much. The guests are an ordered array, relaxed from the lowest site that a dilute search found."], "members": [{"member": "B", "note": "The clean boundary has 2.02 fΩ m² in r²SCAN. In r²SCAN and PBEsol and LAK and PBEsol+SOC this cell or the clean one lacks the second, refined self-consistent run, so their difference is less sure. In the transmission's longer slab r²SCAN leaves a force of 0.12 eV/Å on a relaxed atom.", "r²SCAN": -0.01, "PBEsol": -0.02, "LAK": -0.11, "PBEsol+SOC": -0.12}, {"member": "C", "note": "The clean boundary has 2.02 fΩ m² in r²SCAN. In r²SCAN and PBEsol and LAK and PBEsol+SOC this cell or the clean one lacks the second, refined self-consistent run, so their difference is less sure. In the transmission's longer slab r²SCAN leaves a force of 0.12 eV/Å on a relaxed atom.", "r²SCAN": -0.03, "PBEsol": -0.06, "LAK": -0.11, "PBEsol+SOC": -0.14}, {"member": "Si", "note": "The clean boundary has 2.02 fΩ m² in r²SCAN. In r²SCAN and PBEsol and LAK and PBEsol+SOC this cell or the clean one lacks the second, refined self-consistent run, so their difference is less sure. In the transmission's longer slab r²SCAN leaves a force of 0.11 eV/Å on a relaxed atom.", "r²SCAN": -0.36, "PBEsol": -0.36, "LAK": -0.42, "PBEsol+SOC": -0.32}], "agreement": {"margin": 0.061, "all methods": {"on_each_member's_sign": {"agree": 1, "disagree": 0, "too_close_to_tell": 2}, "on_each_pair's_order": {"agree": 2, "disagree": 0, "too_close_to_tell": 1}}, "PBEsol against r²SCAN": {"on_each_member's_sign": {"agree": 1, "disagree": 0, "too_close_to_tell": 2}, "on_each_pair's_order": {"agree": 2, "disagree": 0, "too_close_to_tell": 1}, "mean_difference": -0.0133, "mean_absolute_difference_as_percent_of_the_mean_size": 10.0, "mean_absolute_difference_in_changes_between_members_as_percent_of_their_mean_size": 8.6}, "LAK against r²SCAN": {"on_each_member's_sign": {"agree": 1, "disagree": 0, "too_close_to_tell": 2}, "on_each_pair's_order": {"agree": 2, "disagree": 0, "too_close_to_tell": 1}, "mean_difference": -0.08, "mean_absolute_difference_as_percent_of_the_mean_size": 60.0, "mean_absolute_difference_in_changes_between_members_as_percent_of_their_mean_size": 11.4}, "PBEsol+SOC against r²SCAN": {"on_each_member's_sign": {"agree": 1, "disagree": 0, "too_close_to_tell": 2}, "on_each_pair's_order": {"agree": 2, "disagree": 0, "too_close_to_tell": 1}, "mean_difference": -0.06, "mean_absolute_difference_as_percent_of_the_mean_size": 65.0, "mean_absolute_difference_in_changes_between_members_as_percent_of_their_mean_size": 42.9}}}]}